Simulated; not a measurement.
{"formula": "CuMnTiS4", "space_group": "Imma", "property": "magnetocrystalline anisotropy and orbital moments", "method": {"name": "r²SCAN with spin–orbit coupling, in the projected form, by second variation, summed by tetrahedra, without the spins' canting", "program": "dft", "known_error": "On 20 ferromagnetic metals in our tests, given their measured structures and orders, it had the measured easy direction for 16 and the anisotropy constant within a factor of two for 10, but another order can reverse its sign. r²SCAN has no unique form for spins that can tilt. On 60 random magnets with small cells, in the DFT code but with smearing, older PAW data and coarser k-meshes, the spin–orbit part in its multicollinear form, which we trust less, differed from the projected form's by a median of 21%, and had the other sign for 6."}, "notes": ["The anisotropy field is 2K/M, the magnetic hardness is √(K/μ₀M²), and the bound on the energy product is for a coercivity as large as that field.", "The anisotropy is for 0 K, and includes the dipolar energy. We haven't tested the orbital moments against measurements.", "An element's sites are numbered as they come in the structure.", "The remaining notes are on the crystal's structure and ground state.", "Without a U, r²SCAN can turn an insulating sulfide or selenide with moments into a metal, as r²SCAN did GaV₄S₈ in our tests, though most such metals had no gap in HSE06 either.", "r²SCAN can give a metal moments that are too large, or that the real one lacks, and can choose the wrong order."], "structure": {"cell": {"a": 7.018, "b": 7.142, "c": 9.919}, "sites": [["Cu", "4e", 0, 0.25, 0.6255], ["Mn", "4a", 0, 0, 0], ["Ti", "4c", 0.25, 0.25, 0.25], ["S", "8h", 0, 0.0115, 0.245], ["S", "8i", 0.2388, 0.25, 0.0064]], "relaxed_in": "r²SCAN", "starting_structure": "a calculated one, made by putting other elements into a structure from the Materials Project or the Crystallography Open Database and relaxing it with the learned potential PET-OMat"}, "values": {"anisotropy_constant_MJ_per_m3": 0.036, "anisotropy_energy_meV_per_magnetic_atom": 0.028, "easy_axis": "b", "hard_axis": "c", "direction_is_clear_of_the_k_point_error": true, "anisotropy_field_T": 0.24, "magnetic_hardness_parameter": 0.57, "bound_on_the_energy_product_kJ_per_m3": 28, "spin_magnetisation_T": 0.37, "orbital_moments_μB": {"spins along b": {"Cu": 0.007, "Ti": -0.004}, "spins along a": {"Cu": 0.011, "Ti": -0.005}}}, "ground_state": {"method": "r²SCAN", "program": "dft", "energy_above_hull_meV_per_atom": 3, "magnetic_order": "ferromagnetic"}, "notes_on_the_results": {"notes": ["Spin–orbit coupling is added to the collinear state by second variation. In r²SCAN the spin moments within atomic spheres are Cu −0.09, Mn 3.71, Ti 0.25, S1 −0.05, S2 −0.05 μB.", "The easiest direction is b. Spins along a cost 0.0278 meV per magnetic atom more, and along c, the hardest, 0.1307. The barrier between the first two is K = 0.0359 MJ/m³, to within about 0.0018 from the k-points and how they are summed.", "In meV per magnetic atom, the energy along a less that along b is made of −0.013 from spin–orbit coupling in second variation with smearing, −0.003 from removing the smearing and +0.043 from the dipolar fields between the atoms (without a sample's shape). Half the change in each element's spin–orbit energy is Cu −0.009, Mn −0.001, Ti −0.001, S −0.002. That splits what two elements cause together equally between them, and would add up to the first part if second order were exact.", "Orbital moments are means over a site's atoms, projected on orthogonalised (Löwdin) atomic orbitals, in second variation, and positive where parallel to the atom's spin.", "The dipolar part is summed over the spin density of the run without spin–orbit coupling. It leaves out each atom's field on itself, taking an atom to be all the points that lie nearest to it. With touching spheres as the atoms, it would be +0.042 meV per magnetic atom, in place of +0.043.", "In its projected form, r²SCAN sees the spin density only along the direction that is being tested, so a tilt of the spins away from that direction has no exchange field. Symmetry lets the spins cant when they lie along some of these directions. The projected form leaves out the energy of that canting, which can exceed the whole anisotropy, and reverse its sign.", "The finest k-mesh has 1,536 points. The directions' energies are summed on it by tetrahedra, which have no smearing but converge more slowly with the k-mesh. The density, the spin and orbital moments and the elements' shares have a Gaussian smearing of 0.1 eV. The PAW data and the cutoff, of 528 eV, are the defaults of the DFT code."]}, "run_times": {"this_property": ["r²SCAN single point (14 atoms, 192 k-points, spin-polarised): 74 s on 4 vCPUs (Intel Xeon).", "NumPy and SciPy, dipolar sum over the spin density: 19 s on 4 vCPUs (Intel Xeon).", "r²SCAN single point with force-theorem magnetic anisotropy, continued from the converged state (14 atoms, 192 k-points, 1,536-point k-mesh for the non-self-consistent bands, spin-polarised): 10 min on 4 vCPUs (Intel Xeon).", "Together these used 46 vCPU-minutes."]}}